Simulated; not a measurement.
{"formula": "BiMnGeO5", "space_group": "C2/c", "property": "orbital make-up of the electronic states", "method": {"name": "r²SCAN+U (U = 1.7 eV on Mn), with Löwdin's projections of the states", "program": "our DFT code", "known_error": "In our tests on eleven compounds of Cr to Ni, VASP's U, which acts on other orbitals than our DFT code's, gave the d states 1 to 9 points more of the valence edge, in one made the lowest empty state another band's, and moved the d states' centre up by up to 0.4 eV and the anion's p down by up to 0.6 in the five where those were compared, while another choice of orbitals often changes a share by 10 to 60% of itself."}, "notes": ["Our DFT code projects the states on free atoms' orbitals, made orthogonal by Löwdin's method, and our own script averages over energy, so counts and shares are approximate.", "A shell's centre is the mean energy of the middle 80% of its filled states, over all its element's atoms, and its marks are the means around their 10% and 90% points. Its count includes its share of the bonds, so a formally empty shell has one too.", "What a shell has below the lowest energy that is counted, as in the 2s bands of N, O and F, is left out, so its count can be short.", "Energies are from the valence-band top, and states are counted down to −12 eV, or −17 for Bi 6s and Ge 4s. A shell may have gaps between its marks, so its centre is a mean and needn't be a level. Weight in a distant band can pull a mark far out, and the centre too.", "The U lowers the filled states of the shell that it acts on and raises the empty ones, so these figures depend on its size.", "The shares of the highest filled and the lowest empty state are means over any states that are degenerate with them. Those within 0.3 eV can differ, since a flatter band nearby can outweigh that state.", "The rest of the states lies in shells that aren't named, such as most elements' outer s, or in no orbital, as between the atoms. Most metals' empty p shells aren't projected on, so their neighbours' counts and shares take in part of that weight.", "These states are calculated without spin–orbit coupling, which would split Bi 6p.", "The remaining notes are on the crystal's structure and ground state.", "In our tests on oxides, the gap in r²SCAN with a U missed measured ones by 0.5 eV on average, and was about as often too wide as too narrow.", "r²SCAN+U can choose the wrong magnetic order, or give one to a crystal that really has none."], "caution": "The crystal's structure or ground state is in some doubt; see the notes after the results.", "structure": {"cell": {"a": 6.609, "b": 9.536, "c": 6.959, "beta": 113.32}, "sites": [["Bi", "4e", 0, 0.3063, 0.25], ["Mn", "4a", 0, 0, 0], ["Ge", "4e", 0, 0.6619, 0.25], ["O", "4e", 0, 0.0797, 0.25], ["O", "8f", 0.1079, 0.2287, 0.6084], ["O", "8f", 0.1966, 0.4447, 0.9354]], "relaxed_in": "r²SCAN+U (U = 1.7 eV on Mn)", "starting_structure": "a calculated one from the Alexandria database"}, "values": {"filled_shells": {"Bi 6s": {"electrons_per_atom": 1.8, "centre_eV": -8.27, "lower_mark_eV": -9.9, "upper_mark_eV": -0.9}, "Bi 6p": {"electrons_per_atom": 1.2, "centre_eV": -3.89, "lower_mark_eV": -5.6, "upper_mark_eV": -1.7}, "Mn 3d": {"electrons_per_atom": 4.9, "centre_eV": -3.16, "lower_mark_eV": -5.3, "upper_mark_eV": -0.5}, "Ge 4s": {"electrons_per_atom": 0.5, "centre_eV": -7.4, "lower_mark_eV": -8.1, "upper_mark_eV": -5.4}, "Ge 4p": {"electrons_per_atom": 1.0, "centre_eV": -4.5, "lower_mark_eV": -5.7, "upper_mark_eV": -2.3}, "O 2p": {"electrons_per_atom": 5.0, "centre_eV": -2.89, "lower_mark_eV": -5.9, "upper_mark_eV": -0.8}}, "shares_within_0.3_eV_of_the_valence_band_top_percent": {"O 2p": 61, "Mn 3d": 31, "Bi 6s": 2, "Bi 6p": 1, "Ge 4p": 1, "the rest": 4}, "shares_within_0.3_eV_of_the_conduction_band_bottom_percent": {"Mn 3d": 55, "O 2p": 27, "Bi 6p": 5, "Ge 4s": 1, "Ge 4p": 1, "the rest": 10}, "shares_of_the_highest_filled_state_percent": {"O 2p": 65, "Mn 3d": 30, "Ge 4p": 1, "the rest": 4}, "shares_of_the_lowest_empty_state_percent": {"Mn 3d": 58, "O 2p": 25, "Bi 6p": 3, "Ge 4s": 2, "Ge 4p": 1, "the rest": 10}}, "ground_state": {"method": "r²SCAN+U", "program": "our DFT code", "energy_above_hull_meV_per_atom": 16, "magnetic_order": "antiferromagnetic"}, "notes_on_the_results": {"notes": ["The remaining notes are on the crystal's structure and ground state.", "The electrons with a U may settle in several states, and this is the lowest that a search found in this cell."]}, "run_times": {"this_property": ["Our DFT code, r²SCAN+U single point with density of states (32 atoms, 48 k-points, 486-point k-mesh for the density of states, spin-polarised): 3.9 min on 16 vCPUs (AMD EPYC)."]}}